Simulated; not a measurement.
{"formula": "NaUCl4", "space_group": "C2/m", "property": "effective masses", "method": {"name": "r²SCAN+rVV10 without spin–orbit coupling or phonons, as the bare bands' conductivity masses, averaged over each edge's carriers at 300 K", "program": "The DFT code and BoltzTraP2 26.3.1", "known_error": "We have no test on magnets or on bands as narrow as its holes', whose masses depend strongly on the functional, and whose real carriers often hop as small polarons."}, "notes": ["The layers lie in the bc plane.", "A carrier's mass is the harmonic mean over directions.", "The distance to the next band is the least at one k-point, among the states within 0.1 eV of the edge.", "A density-of-states mass is that of one band with both spins which would hold as many carriers.", "The moments are held in their order, which a real crystal may have lost at 300 K. Another order, even of nearly the same energy, can halve or double a heavy mass.", "Values are capped at 50 mₑ. A heavier mass is only rough, and the interpolation's noise can make it far too light.", "In reality an actinide's 5f bands are much changed by spin–orbit coupling and by correlation, which are left out, so the figures for any edge that is made of them are only a rough guide.", "Coordinates of k are in the reciprocal axes of the conventional cell.", "The remaining notes are on the crystal's structure and ground state.", "A partly filled 5f shell has several states in r²SCAN, and a calculation can end in one that is up to 0.1 eV per atom above the lowest, with another gap and another ranking of the magnetic orders. In our tests against measurement, r²SCAN bound uranium's fluorides and chlorides too strongly, by 0.06 to 0.24 eV per atom, and most at its highest valences.", "The ground state's moments on uranium are the spins alone, without the orbital moments that spin–orbit coupling brings. The real moments on uranium, and their order, may be quite different, or they may vanish.", "r²SCAN puts the filled 5f levels of uranium too high and the empty ones too low, so the real gap may be much wider than r²SCAN's, as it was by 1.5 to 2 eV in our tests of three dioxides.", "With spin–orbit coupling a gap in r²SCAN+rVV10 is usually too narrow, so it needn't be nearer the real one than the gap without.", "r²SCAN+rVV10 can choose the wrong magnetic order, or give one to a crystal that really has none."], "caution": "Some of these results are doubtful; see the notes after them.", "values": {"electron_mass_mₑ": 1.5, "electron_masses_by_direction_mₑ": {"along a": 0.9, "along b": 1.2, "normal to the ab plane": "over 50"}, "electron_mass_within_layers_mₑ": 2.2, "electron_density_of_states_mass_mₑ": 1.5, "effective_density_of_conduction_states_at_300_K_per_cm3": 4.7e+19, "conduction_bottom_at": "zone-boundary point k = (1, 0, 0)", "distance_to_the_next_conduction_band_of_its_spin_eV": 0.5, "distance_to_the_conduction_bottom_of_the_other_spin_eV": 0.67, "hole_mass_mₑ": 9.9, "hole_masses_by_direction_mₑ": {"along b": 3.4, "at 21° from [101]": "over 50", "at 3° from [10−1]": "over 50"}, "hole_mass_within_layers_mₑ": 6.8, "hole_density_of_states_mass_mₑ": 11, "effective_density_of_valence_states_at_300_K_per_cm3": 8.8e+20, "valence_top_at": "zone-boundary point k = (1, 0, −0.5)", "distance_to_the_next_valence_band_of_its_spin_eV": 0.0, "distance_to_the_valence_top_of_the_other_spin_eV": "over 3"}, "structure": {"cell": {"a": 11.156, "b": 4.277, "c": 7.257, "beta": 102.37}, "sites": [["Na", "2a", 0, 0, 0], ["U", "2d", 0, 0.5, 0.5], ["Cl", "4i", 0.1313, 0, 0.3881], ["Cl", "4i", 0.3796, 0, 0.1344]], "relaxed_in": "r²SCAN+rVV10", "starting_structure": "a calculated one from the Alexandria database"}, "ground_state": {"method": "r²SCAN+rVV10", "program": "dft", "energy_above_hull_meV_per_atom": 110, "magnetic_order": "ferromagnetic", "kind_of_order_is_decided_in_this_method": false}, "notes_on_the_results": {"notes": ["Electrons, whose edge lies at the zone-boundary point k = (1, 0, 0): 0.90 mₑ along a, 1.18 along b and 62 normal to the ab plane, with a harmonic mean of 1.52. Within the layers the mass runs from 1.18 mₑ along b to 14.2 along c, with a harmonic mean of 2.18. Their density-of-states mass, that of one band with both spins which would hold as many carriers as all their valleys do, is 1.51 mₑ. At the edge's own wavevector, the next band of its spin lies 0.63 eV higher. Among the states within 0.1 eV of the edge, that vertical distance falls to about 0.50 eV. The other spin's edge lies about 0.67 eV higher.", "Holes, whose edge lies at the zone-boundary point k = (1, 0, −0.5): 3.44 mₑ along b, 140 at 21° from [101] and 230 at 3° from [10−1], with a harmonic mean of 9.94. Within the layers the mass runs from 3.44 mₑ along b to 180 along c, with a harmonic mean of 6.75, or 6.44 with the heavier counted as 50. Their density-of-states mass, that of one band with both spins which would hold as many carriers as all their valleys do, is 10.7 mₑ. At the edge's own wavevector, the next band of its spin lies 0.10 eV lower. Among the states within 0.1 eV of the edge, that vertical distance falls to zero. The other spin's edge lies about 3.47 eV lower.", "HSE06 puts the valence top at Γ, so the holes' masses may differ from these.", "The gap of these bands, 0.95 eV, is well under HSE06's, 2.18, so their edges may be other states than the real ones, or have other shapes.", "The remaining notes are on the crystal's structure and ground state.", "The magnetic order is undecided, since the lowest states are too close to rank with confidence."]}, "run_times": {"this_property": ["r²SCAN+rVV10 single point with band energies, 5 runs (6 atoms, 240 k-points, spin-polarised): from 56 s (bands at 256 k-points) to 1.8 min (bands at 88 k-points) on 16 vCPUs (Intel Xeon), summing to 6.3 min.", "BoltzTraP2, band interpolation and Boltzmann transport (6 atoms, 4 bands, 609 irreducible k-points): 8 s on 4 vCPUs (AMD EPYC).", "Together these used 1.7 vCPU-hours."]}}